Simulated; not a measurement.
{"guest": "P", "face": "Co(0001)", "about": "P in place of Co, from the face inwards. That bears on whether it gathers at the face of a growing film of Co, or is buried in it.", "method": "Plane-wave PAW DFT in VASP 6.6.1, with its usual datasets at 450 eV. rev-vdW-DF2 made the structures, from the proposals of the learned potential PET-MAD. RPBE, BEEF-vdW and r²SCAN+rVV10 are single points on those, with all lengths scaled to each one's own lattice. The face is an ideal one, in a small cell with no other defect, and energies are electronic unless they say otherwise. The slab is Co54, 10.0 Å thick with its lowest 18 atoms held, in a cell of 0.48 nm² by 23.5 Å. Its k-mesh is 3×3 for structures and 5×5 for energies, which are extrapolated from a Gaussian smearing of 0.2 eV, and have a dipole correction. The slab is a ferromagnet in every run, and rev-vdW-DF2's nonlocal term has its form for spin. Against rev-vdW-DF2's, lengths are +1.7% in RPBE, +1.2% in BEEF-vdW, -0.2% in r²SCAN+rVV10. The guest is counted from PH3 less 3/2 H2, in the gas, and the atom that it replaces from ferromagnetic solid Co.", "search": "One Co atom was replaced in each of 3 of its planes. At each site, PET-MAD relaxed 32 starts up to 1.5 Å off the site, and DFT the lowest one or two that stayed within 2.4 Å of it and left the other atoms on theirs. Any structure in which whole planes of the film had slid was set aside, even if lower, since these values are for the unfaulted film. The guest may be lower between the atoms, on top of the face, or where a neighbour has filled the site, none of which is sought here, and nor is any barrier.", "known_errors": ["Our check against measurements, mostly quoted ones, had only lone atoms in pure metals, with no halogen and only two on a lattice site. It added the interstitials' zero-point energies. For the deepest H's energy against the enthalpy of solution in the bulk, in 14 cases (H), rev-vdW-DF2 was off by a mean 0.11 eV (24% of their mean size), and by 21% in the changes between them, which met our mark. The first figure is 42% in RPBE, 52% in BEEF-vdW and 23% in r²SCAN+rVV10. For the face's state against the deepest, beside the enthalpy of segregation, in 15 cases (C, S, Si and H), rev-vdW-DF2 was off by a mean 0.29 eV (23% of their mean size), and by 56% in the changes between them, which missed our mark. The first figure is 25% in RPBE, 25% in BEEF-vdW and 30% in r²SCAN+rVV10. Those on a lattice site were off by 0.70 eV (50%) and 0.75 eV (79%), against measurements that we had marked beforehand as weak.", "In random samples, the differences between a case's states and tops moved by a mean 0.01 eV (1% of their mean size) and at most 0.10 eV, in 174 cases, with two more k-points each way in rev-vdW-DF2. Lone atoms' formation energies then moved by a mean 0.01 eV (1% of their mean size) and at most 0.14 eV, in 171 cases. The Bader charges' grid wasn't tested.", "Our DFT code, a second code with its own datasets, differed on the energies between states and tops by a mean 0.02 eV (1% of their mean size) and at most 0.14 eV, in 122 cases, and in r²SCAN+rVV10 by a mean 0.02 eV (1% of their mean size) and at most 0.15 eV, in 122 cases. It didn't repeat the formation energies.", "On lattice sites, a larger slab moved those differences in rev-vdW-DF2 by a mean 0.11 eV (13% of their mean size) and at most 0.53 eV, in 18 cases, and the formation energies by a mean 0.09 eV (5% of their mean size) and at most 0.59 eV, in 20 cases.", "Between the atoms, a larger slab moved those differences in rev-vdW-DF2 by a mean 0.08 eV (4% of their mean size) and at most 0.37 eV, in 9 cases, and the formation energies by a mean 0.05 eV (4% of their mean size) and at most 0.20 eV, in 9 cases.", "With three times the starts, on the same potential, 1 of 119 states and 1 of 15 tops were new or over 0.05 eV lower."], "sites": [{"site_under_the_outermost_atoms_Å": 0.0, "the_guest_lies": "in the site", "formation_energy_eV": {"rev-vdW-DF2": -1.91, "RPBE": -1.3, "BEEF-vdW": -1.6, "r²SCAN+rVV10": -1.81, "range": "0.61 eV, 37% of their mean size", "signs": "agree"}, "energy_over_that_at_4.0_Å_eV": {"rev-vdW-DF2": -1.03, "RPBE": -1.0, "BEEF-vdW": -0.98, "r²SCAN+rVV10": -1.2, "range": "0.22 eV, 21% of their mean size", "signs": "agree"}, "in_rev-vdW-DF2": {"move_off_the_site_Å": 0.01, "height_over_the_clean_face's_outermost_atoms_Å": -0.01, "nearest_neighbours_Å": {"Co": [2.42, 2.42, 2.42, 2.48, 2.48, 2.48, 2.48, 2.48, 2.48]}, "bader_charge_e": -0.52, "largest_move_of_a_film_atom_Å": 0.03, "change_of_the_cell's_moment_μB": -2.5, "it_and_its_neighbours_Å": "P 0.00 0.00 -0.01; Co 1.24 0.71 -1.97; Co 0.00 -1.43 -1.97; Co -1.24 0.71 -1.97; Co 2.48 0.00 0.01; Co 1.24 -2.15 0.01; Co -1.24 2.15 0.01; Co -1.24 -2.15 0.01; Co 1.24 2.15 0.01; Co -2.48 0.00 0.01"}}, {"site_under_the_outermost_atoms_Å": 1.9, "the_guest_lies": "in the site", "formation_energy_eV": {"rev-vdW-DF2": -0.69, "RPBE": -0.11, "BEEF-vdW": -0.43, "r²SCAN+rVV10": -0.36, "range": "0.58 eV, 146% of their mean size", "signs": "agree"}, "energy_over_that_at_4.0_Å_eV": {"rev-vdW-DF2": 0.19, "RPBE": 0.19, "BEEF-vdW": 0.19, "r²SCAN+rVV10": 0.24, "range": "0.05 eV, 25% of their mean size", "signs": "agree"}, "in_rev-vdW-DF2": {"move_off_the_site_Å": 0.04, "height_over_the_clean_face's_outermost_atoms_Å": -1.99, "nearest_neighbours_Å": {"Co": [2.43, 2.43, 2.43, 2.44, 2.44, 2.44, 2.49, 2.49, 2.49, 2.49, 2.49, 2.49]}, "bader_charge_e": -0.42, "largest_move_of_a_film_atom_Å": 0.02, "change_of_the_cell's_moment_μB": -2.9, "it_and_its_neighbours_Å": "P 0.00 0.00 -1.99; Co -1.23 -0.71 -0.02; Co 0.00 1.43 -0.02; Co 1.23 -0.71 -0.02; Co -1.23 -0.71 -3.96; Co 1.24 -0.71 -3.96; Co 0.00 1.43 -3.96; Co -1.24 -2.16 -1.95; Co 1.24 -2.16 -1.95; Co -2.49 0.01 -1.95; Co 2.49 0.01 -1.95; Co 1.25 2.16 -1.95; Co -1.25 2.16 -1.95"}}, {"site_under_the_outermost_atoms_Å": 4.0, "the_guest_lies": "in the site", "formation_energy_eV": {"rev-vdW-DF2": -0.88, "RPBE": -0.29, "BEEF-vdW": -0.62, "r²SCAN+rVV10": -0.6, "range": "0.59 eV, 99% of their mean size", "signs": "agree"}, "in_rev-vdW-DF2": {"move_off_the_site_Å": 0.03, "height_over_the_clean_face's_outermost_atoms_Å": -4.0, "nearest_neighbours_Å": {"Co": [2.42, 2.42, 2.42, 2.49, 2.49, 2.49, 2.49, 2.49, 2.49, 2.5, 2.5, 2.5]}, "bader_charge_e": -0.46, "largest_move_of_a_film_atom_Å": 0.02, "change_of_the_cell's_moment_μB": -2.8, "it_and_its_neighbours_Å": "P 0.00 0.00 -4.00; Co -1.24 0.71 -5.96; Co 0.00 -1.43 -5.96; Co 1.24 0.71 -5.96; Co -1.24 2.16 -3.97; Co -2.49 -0.01 -3.97; Co 1.24 2.16 -3.97; Co -1.25 -2.15 -3.97; Co 2.49 -0.01 -3.97; Co 1.25 -2.15 -3.97; Co 1.23 0.71 -1.95; Co 0.00 -1.43 -1.95; Co -1.23 0.71 -1.95"}}], "run_times": ["rev-vdW-DF2 single points on a crystal at several volumes in VASP (2 atoms): 432 s on 16 vCPUs (AMD EPYC).", "RPBE single points on a crystal at several volumes in VASP (2 atoms): 76 s on 16 vCPUs (AMD EPYC).", "BEEF-vdW single points on a crystal at several volumes in VASP (2 atoms): 399 s on 16 vCPUs (AMD EPYC).", "r²SCAN+rVV10 single points on a crystal at several volumes in VASP (2 atoms): 214 s on 16 vCPUs (AMD EPYC).", "a search with the learned potential PET-MAD, 4 runs (54 atoms): 45 to 69 s each on 16 vCPUs (AMD EPYC).", "rev-vdW-DF2 relaxation of a slab in VASP, with the learned potential PET-MAD choosing the steps, 5 runs (54 atoms): 1,982 to 2,929 s each on 16 vCPUs (AMD EPYC).", "rev-vdW-DF2 single point on a slab in VASP, with Bader's charges by critic2, 4 runs (54 atoms): 1,802 to 9,364 s each on 16 vCPUs (AMD EPYC, Intel Xeon).", "RPBE, BEEF-vdW and r²SCAN+rVV10 single points on a slab in VASP, 4 runs (54 atoms): 6,907 to 9,714 s each on 16 vCPUs (AMD EPYC, Intel Xeon).", "rev-vdW-DF2 relaxation of a molecule, and its single points in four functionals, in VASP, 2 runs (2 to 4 atoms): 132 to 197 s each on 16 vCPUs (AMD EPYC)."]}